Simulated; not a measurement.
{"formula": "LiNbO2", "space_group": "R3m", "property": "point defect", "of": {"defect": "F on O's site", "site": ["O", "3a", 0, 0, 0.4216]}, "method": {"name": "r²SCAN supercell at one k-point, searched from several starting structures in PBEsol, corrected for its size, and set against HSE06's band edges", "program": "VASP 6.6.1, with our DFT code for the band edges and the permittivity, and pydefect 0.10.1 for the correction"}, "notes": ["A charge more negative than −1 would be unusual for this defect, and isn't counted. Its last electrons may be trapped on the host's atoms beside it. Whether a charge more negative than −1 is stable isn't known, since that turns on an energy that this method can't give.", "F₂ and O₂ are taken as no richer than at 1000 K and 1 bar, and all else is at 0 K.", "The remaining notes are on the crystal's structure and ground state.", "The gap in r²SCAN is typically 20 to 30% too narrow, by our tests."], "caution": "Some of these results are doubtful; see the notes after them.", "structure": {"cell": {"a": 2.896, "c": 15.904}, "sites": [["Li", "3a", 0, 0, 0], ["Nb", "3a", 0, 0, 0.1717], ["O", "3a", 0, 0, 0.4216], ["O", "3a", 0, 0, 0.5889]], "relaxed_in": "r²SCAN", "starting_structure": "a calculated one from the Alexandria database"}, "values": {"host_band_gap_eV": 2.45, "stable_charges": [1, 0, -1], "further_charges_may_be_stable": true, "transition_levels": [{"charges": "+1/0", "above_valence_band_eV": 1.32, "below_conduction_band_eV": 1.13}, {"charges": "0/-1", "above_valence_band_eV": 1.5, "below_conduction_band_eV": 0.94}], "formation_energy_with_fermi_level_at_valence_band_top_eV": {"+1": 1.01, "0": 2.33, "-1": 3.83}, "formation_energy_with_fermi_level_in_mid_gap_eV": 2.24, "growth_for_these_energies": {"favours_the_defect": "most", "chemical_potentials_from_elements_at_0_K_eV": {"F": -4.51, "O": -4.06}, "in_equilibrium_with": ["solid NbO from the Materials Project", "solid LiF from the Materials Project"]}, "unpaired_electrons": {"+1": 0, "0": 1, "-1": 0}, "capture_of_a_carrier": {"charge_before": 0, "captures": "hole", "zero_phonon_line_eV": 1.32, "relaxation_energy_eV": 0.62, "mean_phonon_energy_meV": 35, "huang_rhys_factor": 17.5, "classical_barrier_to_nonradiative_capture_eV": 0.2, "emission_peak_if_radiative_eV": 0.7, "emission_width_at_300_K_eV": 0.45}}, "ground_state": {"method": "r²SCAN", "program": "our DFT code", "energy_above_hull_meV_per_atom": 26, "magnetic_order": "none"}, "notes_on_the_results": {"notes": ["Charges from +1 to −3 were calculated, in a supercell of 80 atoms whose images lie 9.9 Å apart. There, at one mean-value k-point, away from Γ, VASP relaxed 20 defect structures with PBEsol, and then, with r²SCAN, the best at each charge that the defect held. A relaxation stops, often at its first step in the second functional, once it is predicted to gain under 4 meV more in the first or 8 meV in the second, and that gain is counted. One that runs out of steps may have up to 50 meV left. The size correction (after Kumagai and Oba) uses a static permittivity of 8.3 to 18.1 by axis. Of two sites it is on the one that is lowest at a charge of +1, by 0.10 eV in PBEsol. Its other charges were started only there, and on another site its levels may differ.", "Aligned by the mean electrostatic potential, HSE06's valence-band top lies 0.32 eV below r²SCAN's, and its conduction-band bottom 0.29 eV above r²SCAN's, whose gap is 1.83 eV with the supercell's settings. Unless it is said below, a deep level stays put while those edges move, so its depth changes by that edge's shift.", "At a charge of +1, it has 3 Li at 2.22 Å and 3 Nb at 2.27 Å, where O had 3 Nb at 2.13 Å and 3 Li at 2.18 Å. At a charge of 0, with one unpaired electron and 49% of the atoms' spin on one Nb, it has 3 Li at 1.93 to 2.16 Å and 2 Nb at 2.35 Å, where O had 3 Nb at 2.13 Å and 3 Li at 2.18 Å (of which 1 Nb is now 2.68 Å away), and lies 0.5 Å off the site. At a charge of −1, it has 3 Li at 1.84 to 2.06 Å, where O had 3 Nb at 2.13 Å and 3 Li at 2.18 Å (of which 3 Nb are now 2.46 to 2.87 Å away), and lies 0.7 Å off the site. At a charge of −2, with one unpaired electron and 60% of the atoms' spin on two Nb, it has 3 Li at 1.78 to 1.90 Å, where O had 3 Nb at 2.13 Å and 3 Li at 2.18 Å (of which 3 Nb are now 2.43 to 2.83 Å away), and lies 0.7 Å off the site. At a charge of −3, it has 3 Li at 1.78 to 1.89 Å, where O had 3 Nb at 2.13 Å and 3 Li at 2.18 Å (of which 3 Nb are now 2.41 to 2.87 Å away), and lies 0.8 Å off the site.", "At a charge of 0 the defect can capture a hole from the valence-band top, which frees 1.32 eV. The atoms then move, by 2.1 amu^½ Å in mass-weighted distance, and give 0.62 eV to phonons, so the emission peaks at 0.70 eV. Of that relaxation, 0.09 eV is the correction for the cell's size, mostly for the ions' polarisation beyond it. The motion and its forces are only those within the cell. By the forces that set off that motion, the phonons' mean energy is 35 meV, and so the Huang–Rhys factor is 17. That makes the band 0.35 eV wide at half its height in the cold, and 0.45 eV at 300 K. The two states' parabolas cross 0.20 eV up, which is the classical barrier to capture without light. Any error in HSE06's gap passes into these energies. Stiff modes rule the phonons' mean energy, so the Huang–Rhys factor is a lower bound. In our tests in GaN, this method's emission peaks were 0.15 to 0.9 eV too low.", "These numbers aren't settled, and are only for information. With the Fermi level at the valence-band top, the formation energy came out at 5.92 eV at a charge of −2 and 8.37 eV at −3. Counted from the valence-band top, the runs put the level (−1/−2) at 2.08 eV and the level (−2/−3) at 2.44 eV.", "The charge 0 is stable by only 0.09 eV, which is within this method's error, so it may not be stable at all. Only the nearest neighbours are listed, so longer bonds may be left out. In such a compound of Nb, HSE06's gap may be too wide as well as too narrow, and the levels' depths err with it. The edges' error also passes into the formation energies of charged states, and of those with a shallow or localised carrier.", "The remaining notes are on the crystal's structure and ground state.", "The crystal lies 26 meV per atom above another structure of this formula, a measured one (COD 1008671) in space group P6_3/mmc."], "on_the_method": {"known_error": "Twenty donors' levels were 0.15 eV from measured ones on average, but the seven deeper than 0.1 eV were 0.4 off and the worst 1.4; formation energies were 0.5 eV off for Schottky and Frenkel pairs, nearly all in halides, and a like calculation of neutral oxygen vacancies was 0.8 eV off."}}, "run_times": {"this_property": ["Our DFT code, r²SCAN single point (4 atoms, 256 k-points): 6 s on 4 vCPUs (AMD EPYC).", "Our DFT code, HSE06 single point with band energies (4 atoms, 256 k-points, bands at 2 k-points): 16 s on 16 vCPUs (AMD EPYC).", "Our DFT code, r²SCAN single point with band energies (4 atoms, 500 k-points, bands at 4 k-points): 5 s on 4 vCPUs (AMD EPYC).", "Our DFT code, r²SCAN DFPT Γ-point phonons, permittivity and Born charges with their ground state (4 atoms, 400 k-points, further k-points of its own for the field's response): 21 s on 4 vCPUs (AMD EPYC).", "pydefect, finite-size charge corrections, 38 runs: 2 to 4 s each on 4 vCPUs (AMD EPYC), summing to 87 s.", "Its runs, timed or not, include those on the perfect crystal, and any on an element, but not those behind its hull of competing phases."]}}